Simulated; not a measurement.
{"formula": "Li6TeO6", "space_group": "R-3", "property": "Seebeck coefficient against doping and temperature", "of": {"carriers": "holes"}, "method": {"name": "Boltzmann equation at a constant relaxation time, on r²SCAN's bands with spin–orbit coupling", "program": "The DFT code and BoltzTraP2 26.3.1", "known_error": "In our only tests with gaps over 1 eV in r²SCAN, on three oxides and TiCoSb, whose gaps reach 2.2 eV, it fell short of all 14 measured coefficients, typically by a third."}, "notes": ["BoltzTraP2 interpolated the bands from 263 k-points that symmetry leaves distinct, and misses further points near the edges by about 1 meV.", "Each mass is that of one parabolic band with as many holes and the same conductivity or Seebeck coefficient.", "The values without an axis are for grains of all orientations side by side.", "While one sign of carrier conducts, the coefficient depends on how the relaxation time changes with energy, and not on its length. The second set of values has scattering in proportion to the density of states, which in doped crystals missed measurements by more, nearly always falling short, and sometimes had the wrong sign.", "Doping only moves the Fermi level in the static crystal's bands, which is crude at 10²¹ per cm³. Phonon drag and polarons are left out, and whether the crystal can be so doped or so heated isn't calculated.", "The remaining notes are on the crystal's structure and ground state.", "The gap in r²SCAN is typically 20 to 30% too narrow, by our tests."], "caution": "Some of these results are doubtful; see the notes after them.", "values": {"net_doping_per_cm3": [1e+18, 1e+19, 1e+20, 1e+21], "seebeck_coefficient_microvolt_per_K": {"300 K": [829, 630, 432, 231], "600 K": [857, 659, 460, 259], "900 K": [876, 678, 479, 279]}, "seebeck_coefficient_with_scattering_by_density_of_states_microvolt_per_K": {"300 K": [841, 643, 445, 247], "600 K": [871, 672, 474, 273], "900 K": [884, 686, 488, 287]}, "seebeck_coefficient_by_axis_microvolt_per_K": {"a": {"300 K": [831, 633, 434, 234], "600 K": [862, 663, 465, 264], "900 K": [882, 684, 486, 286]}, "c": {"300 K": [824, 626, 427, 226], "600 K": [847, 648, 450, 248], "900 K": [861, 663, 464, 264]}}, "conductivity_over_relaxation_time_1e18_per_ohm_m_s": {"300 K": [0.0052, 0.052, 0.52, 5.1], "600 K": [0.0043, 0.043, 0.43, 4.2], "900 K": [0.0036, 0.036, 0.36, 3.5]}, "conductivity_over_relaxation_time_by_axis_1e18_per_ohm_m_s": {"a": {"300 K": [0.0052, 0.052, 0.52, 5.1], "600 K": [0.0044, 0.044, 0.44, 4.3], "900 K": [0.0038, 0.038, 0.38, 3.7]}, "c": {"300 K": [0.0053, 0.053, 0.53, 5.2], "600 K": [0.0042, 0.042, 0.42, 4.0], "900 K": [0.0033, 0.033, 0.33, 3.1]}}, "fermi_level_below_the_valence_band_top_eV": {"300 K": [-0.2, -0.14, -0.08, -0.02], "600 K": [-0.43, -0.31, -0.2, -0.07], "900 K": [-0.68, -0.5, -0.32, -0.14]}, "conductivity_mass_in_electron_masses": {"300 K": [5.4, 5.4, 5.4, 5.5], "600 K": [6.5, 6.5, 6.5, 6.7], "900 K": [7.8, 7.8, 7.8, 8.0]}, "seebeck_mass_in_electron_masses": {"300 K": [13, 13, 13, 13], "600 K": [8.3, 8.3, 8.3, 7.9], "900 K": [6.4, 6.5, 6.4, 6.2]}, "highest_power_factor_over_relaxation_time_1e10_W_per_m_K2_s": {"300 K": 27, "600 K": 28, "900 K": 27}, "doping_at_that_power_factor_per_cm3": {"300 K": 1e+21, "600 K": 1e+21, "900 K": 1e+21}, "seebeck_coefficient_at_that_power_factor_microvolt_per_K": {"300 K": 231, "600 K": 259, "900 K": 279}, "gap_of_these_bands_eV": 3.9}, "structure": {"cell": {"a": 7.889, "c": 6.96}, "sites": [["Li", "18f", 0.0272, 0.2685, 0.6731], ["Te", "3a", 0, 0, 0], ["O", "18f", 0.0642, 0.225, 0.1592]], "relaxed_in": "r²SCAN", "starting_structure": "a measured one from the Crystallography Open Database"}, "ground_state": {"method": "r²SCAN", "program": "dft", "energy_above_hull_meV_per_atom": 0, "magnetic_order": "none"}, "notes_on_the_results": {"notes": ["The holes are so heavy that they may hop rather than move in bands, which the calculation assumes.", "The bands have a gap of 3.90 eV, against a gap of 3.90 eV without spin–orbit coupling.", "Within 0.3 eV of their top, the valence bands have maxima at the zone-boundary point k = (0.5, 0.5, 0) (3 valleys) and at a point near k = (0.51, −0.17, 0.18) (6 valleys, 0.22 eV lower). Here k is in the reciprocal axes of the conventional cell. Valleys with a barrier of under 15 meV between them count as one.", "The highest power factor is sought among the dopings of 10¹⁷ to 10²¹ per cm³ that give the coefficient the carriers' own sign, and leave the Fermi level within 0.5 eV of the gap. At 300, 600 and 900 K it is still rising at one of those limits.", "The remaining notes are on the crystal's structure and ground state.", "Learned potentials relaxed some other structures of this formula and put them higher, and DFT didn't calculate them, so one may still be lower."]}, "run_times": {"this_property": ["r²SCAN+SOC single point with band energies, 3 runs (13 atoms, 100 k-points): from 7 s (bands at 26 k-points) to 18 s (bands at 218 k-points) on 16 vCPUs (AMD EPYC), summing to 36 s.", "BoltzTraP2, band interpolation and Boltzmann transport (13 atoms, 8 bands, 263 irreducible k-points): 6 s on 4 vCPUs (AMD EPYC).", "BoltzTraP2, band interpolation and search for valleys (13 atoms, 8 bands, 263 irreducible k-points): 3 s on 4 vCPUs (AMD EPYC).", "Together these used 10 vCPU-minutes."]}}